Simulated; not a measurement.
{"formula": "Al8SbAs7", "space_group": "F-43m", "property": "vacancy", "of": {"defect": "Al vacancy", "site": ["Al", "16e", 0.13, 0.13, 0.13], "charge": 0}, "method": {"name": "r²SCAN supercell, relaxed in a fixed cell", "program": "dft", "known_error": "In 25 pure metals the vacancy's energy was 0.3 eV from the measured one on average and up to 1.1 eV off, and five vacancies other than O's in compounds with a gap were 0.2 to 1.1 eV too low; no alloy or metallic compound was checked, and of magnetic compounds only two oxides, whose O vacancies were 0.3 and 0.9 eV too high."}, "notes": ["It is in a supercell of 64 atoms that repeats every 11.5 Å.", "In the compound the chemical potential of Al is at most its element's, and wherever it is lower, the vacancy costs less by as much.", "The search can miss a lower form, in which a neighbouring anion moves into the empty site. Our studies of charges, which also began from that form, put 8 of 47 such vacancies 0.3 to 1.2 eV lower when neutral.", "Only the neutral defect was calculated, though in a crystal with a gap a charged one may cost less.", "An element's sites are numbered in the order in which the structure lists them.", "The values leave out spin–orbit coupling.", "The remaining notes are on the crystal's structure and ground state.", "The gap in r²SCAN is typically 20 to 30% too narrow, by our tests.", "With spin–orbit coupling a gap in r²SCAN is usually too narrow, so it needn't be nearer the real one than the gap without."], "structure": {"cell": {"a": 11.485}, "sites": [["Al", "16e", 0.13, 0.13, 0.13], ["Al", "16e", 0.6246, 0.6246, 0.6246], ["Sb", "4a", 0, 0, 0], ["As", "4b", 0.5, 0.5, 0.5], ["As", "24g", 0.5004, 0.25, 0.25]], "relaxed_in": "r²SCAN", "starting_structure": "an ordered model of a disordered alloy, made by putting other elements into a structure from the Materials Project or the Crystallography Open Database and relaxing it with the learned potential PET-OMat"}, "values": {"formation_energy_with_its_atom_put_in_its_element_eV": 3.71, "the_same_with_no_atom_moved_eV": 4.29, "element_as": "fcc Al (space group Fm-3m)", "change_of_net_moment_muB": null}, "ground_state": {"method": "r²SCAN", "program": "dft", "energy_above_hull_meV_per_atom": 20, "magnetic_order": "none"}, "notes_on_the_results": {"notes": ["Of the sites that DFT relaxed, the cheapest is Al1. The energy with no atom moved is rough, since it adds the gain by relaxing as found on the relaxation's coarser k-points.", "Relaxing moves the nearest atoms: 3 As by 0.12 Å inwards; 1 Sb by 0.71 Å inwards. The distances that shorten by 0.4 Å or more, to under 3.6 Å, are 3 As–Sb from 4.06 to 3.33 Å.", "It has no moment in this cell, where both spins share an odd number of electrons equally, though a lone vacancy would have at least one unpaired. The crystal's gap in r²SCAN is 1.38 eV, and the vacancy leaves 3.0 empty states in it, about 0.4 eV above the valence band (from −0.1 to 0.6 eV in this cell).", "The final run's finer k-points raised the vacancy's energy by 0.18 eV, which is included. A learned potential (PET-OMat) gave DFT its first guesses, and found no other low minimum by pushing the atoms around this vacancy. From the undistorted crystal, DFT reached the same energy. Four further starting structures for DFT had a new bond between two of the vacancy's anions. Those gave no clearly lower form. Also relaxed: Al2, 0.96 eV higher (its largest move is As's 0.08 Å)."]}, "run_times": {"this_property": ["The learned potential PET-OMat, relaxations of a supercell with a vacancy (63 atoms, 2 defect positions): 35 s on 16 vCPUs (AMD EPYC).", "r²SCAN relaxation in a fixed cell, 11 runs (4 k-points): from 12 s (64 atoms, 5 steps) to 41 s (63 atoms, spin-polarised, 4 steps) on 16 vCPUs (AMD EPYC), summing to 4.9 min.", "r²SCAN single point, 22 runs (63 atoms): from 17 s to 62 s (both of those: 4 k-points, spin-polarised) on 16 vCPUs (AMD EPYC), summing to 12 min.", "r²SCAN single point, 2 runs: 14 s (16 atoms, 108 k-points) and 22 s (63 atoms, 4 k-points) on 4 vCPUs (AMD EPYC).", "Together these used 4.7 vCPU-hours.", "Its runs, timed or not, include those on the perfect crystal, but not any shared ones behind its element's energy."]}}